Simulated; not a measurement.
{"material": "P6₃/mmc WB₂(0001) on Pm-3m MgAu(111)", "family": "joints between two conductors", "design": {"substrate": "MgAu", "film": "WB2", "fit": 1}, "method": "One abrupt interface between two stoichiometric slabs in vacuum, at 0 K, with the film strained to the substrate. Indices are on the axes of each space group's standard setting. Each crystal was relaxed beforehand in r²SCAN+rVV10 in VASP. The learned potential PET-MAD ranked its faces and endings, and with D3 chose the arrangement, and but for magnetic metals and some other magnets set the film's thinning and inner displacements and each slab's far face, which DFT holds as they are. r²SCAN+rVV10 in our DFT code (PAW, 480 eV, dipole correction) relaxed up to 6 Å on each side of the interface, and the same atoms of each slab alone, for up to three pairs of endings. The values are those of the pair with the highest work of separation less the cost of its two cuts, which is the potential's less what the bare slabs gain in DFT.", "check_against_measurements": {"summary": "The works were compared with published values for 30 pairs. The 6 pairs of solid elements, whose values rest on estimated surface energies, were 0.27 J/m² off (root mean square), but the 24 of a metal on a carbide, nitride or boride, mostly measured as liquid drops and then raised by 28% (the median by which the solid metals' calculated surface energies exceed their liquids' measured surface tensions), were 1.3 J/m² too high on average, and their differences hardly beat predicting none (1.15 against 1.26 J/m²). The work functions of 41 faces, nearly all of elements, were 0.31 eV off, and 0.11 eV too low on average. Works between other compounds, and the distance, are unchecked. About a fifth of the library was added after this comparison: most of its magnets, ordered alloys and semimetals, every crystal of over 24 atoms, and those with Pr, Nd or a noble gas.", "properties": {"work of separation": {"bar": "missed, with an error in a change of 1.18 J/m², against a bar of 0.45 and 1.44 for predicting no change", "least_change_taken_as_resolved": "1.45 J/m²"}, "contact potential": {"bar": "missed, with an error in a change of 0.41 eV, against a bar of 0.30 and 0.82 for predicting no change", "least_change_taken_as_resolved": "0.45 eV"}}}, "warnings": ["Nothing tests how far the two crystals would react in time, or whether this interface could be grown. Other faces, endings or oxygen contents can give very different values."], "substrate": {"formula": "MgAu", "space_group": "Pm-3m", "lattice_lengths_A": [3.253, 3.253, 3.253], "face": "(111)", "cells_in_the_ending": 1, "outer_planes_before_relaxing": "Au, Mg at 0.9 Å, Au at 1.9 Å, Mg at 2.8 Å", "on_the_relaxed_bare_face": "each element's outermost atom lies at a depth of 0.0 Å for Au and 0.5 Å for Mg", "bare_work_function_eV": 4.36}, "film": {"formula": "WB2", "space_group": "P6_3/mmc", "lattice_lengths_A": [3.006, 3.006, 13.93], "face": "(0001)", "cells_in_the_ending": 1, "outer_planes_before_relaxing": "W, B at 1.6 Å, B at 2.2 Å", "on_the_relaxed_bare_face": "each element's outermost atom lies at a depth of 0.0 Å for W and 1.5 Å for B", "note": "The lattice lengths are the unstrained crystal's, and the bare levels the strained film's.", "bare_work_function_eV": 4.91}, "fit": "7 cells of WB₂(0001) on 3 of MgAu(111), with [1-540] along [1-21], in 55.0 Å² and 126 atoms; the film is strained by +0.2% and +0.2% in the plane and +0.0% along its normal", "values": {"work_of_separation_J_per_m2": 3.03, "shortest_distance_across_A": 2.69, "contact_potential_eV": 0.54}, "standard_errors": {}, "definitions": {"work_of_separation_J_per_m2": "The energy to part the interface into two relaxed slabs, with the film still strained.", "shortest_distance_across_A": "The shortest distance between an atom of the substrate and one of the film.", "contact_potential_eV": "The film's work function less the substrate's, on the bare faces that join."}, "search": ["the learned potential PET-MAD, with D3's dispersion, relaxed 64 placings of 4 pairs of endings, and has a work of separation of 3.44 J/m² for this one", "MgAu ends, before relaxing and in one cell of its face, in Au, Mg at 0.9 Å, Au at 1.9 Å, Mg at 2.8 Å", "WB₂ ends, before relaxing and in one cell of its face, in W, B at 1.6 Å, B at 2.2 Å"], "other_endings": ["in the same DFT with MgAu ending in Mg, Au at 0.9 Å, Mg at 1.9 Å, Au at 2.8 Å, which ranks 0.27 J/m² behind: contact potential +1.34 eV and work of separation 2.77 J/m², with a bare work function of 3.57 eV for MgAu and W–Au nearest across (its joined cell's furthest atom, of Au, moved 0.79 Å)", "in the same DFT with MgAu ending in Mg, Au at 0.9 Å, Mg at 1.9 Å, Au at 2.8 Å and WB₂ ending in B₂, W at 1.6 Å, which ranks 0.99 J/m² behind: contact potential +2.85 eV and work of separation 2.01 J/m², with a bare work function of 3.57 eV for MgAu, a bare work function of 6.41 eV for WB₂ and B–Mg nearest across (its joined cell's furthest atom, of Mg, moved 0.46 Å)"], "bonding": "shortest distance across 2.69 Å (W–Au, the film's atom first); contacts within 1.17 times their covalent radii and 0.7 Å of both atoms' shortest: W–Au 18.2 per nm² at 2.69–3.48 Å, W–Mg 10.9 per nm² at 2.98–3.10 Å", "structure": {"cell_A": [[0.0, 7.969, 0.0], [-6.901, -3.984, 0.0], [0.0, 0.0, 40.32]], "symbols": "Mg Au Mg Au Mg Au Mg Au Mg Au Mg Au Mg Au Mg Au Mg Au Mg Au Mg Au Mg Au Mg Au Mg Au Mg Au Mg Au Mg Au Mg Au Mg Au Mg Au Mg Au B B W B B W B B W B B W B B W B B W B B W B B W B B W B B W B B W B B W B B W B B W B B W B B W B B W B B W B B W B B W B B W B B W B B W B B W B B W B B W B B W B B W", "substrate_atoms": 42, "positions_from_the_learned_potential_A": [[-4.6, 2.66, 6.96], [-2.3, 1.33, 7.82], [-4.6, -0.0, 8.71], [-4.6, 2.65, 9.75], [-2.3, 1.33, 10.63], [-4.6, -0.0, 11.56], [-4.6, 2.66, 12.52], [-2.3, 1.33, 13.46], [-4.6, -0.0, 14.27], [-4.57, 2.61, 15.37], [-2.21, 1.32, 16.25], [-4.6, 0.0, 16.9], [-4.74, 2.2, 18.51], [-2.03, 1.75, 18.89], [-0.0, 2.66, 6.96], [-4.6, 5.31, 7.82], [-0.0, 7.97, 8.71], [-0.0, 2.65, 9.75], [-4.6, 5.31, 10.63], [-0.0, 7.97, 11.56], [-6.9, -1.33, 12.52], [-4.6, -2.66, 13.46], [-0.0, 0.0, 14.47], [-6.89, -1.28, 15.37], [-4.66, 5.24, 16.24], [-6.9, -3.98, 17.6], [-6.43, -1.21, 18.51], [-4.38, 4.91, 18.89], [-2.3, 6.64, 6.96], [-6.9, 1.33, 7.82], [-2.3, 3.98, 8.71], [-2.3, 6.64, 9.75], [-6.9, 1.33, 10.63], [-2.3, 3.98, 11.56], [-2.3, 6.64, 12.52], [-0.0, 5.31, 13.46], [-2.3, 3.99, 14.37], [-2.36, -1.34, 15.37], [-0.04, 5.4, 16.25], [-2.3, 3.99, 17.1], [-2.63, -0.95, 18.5], [-0.48, 5.35, 18.89], [-5.59, 2.87, 33.35], [-4.28, 1.73, 33.36], [-5.92, 1.17, 31.78], [-4.28, 1.73, 30.2], [-5.92, 1.16, 29.55], [-4.28, 1.73, 27.99], [-5.59, 2.87, 26.39], [-5.92, 1.16, 26.39], [-4.28, 1.74, 24.83], [-5.93, 1.18, 23.25], [-4.28, 1.73, 22.62], [-5.86, 1.09, 21.1], [-0.66, 4.58, 33.35], [-6.25, -0.54, 33.36], [-0.99, 2.87, 31.78], [-6.25, -0.54, 30.2], [-0.99, 2.87, 29.55], [-6.25, -0.54, 27.99], [-0.66, 4.58, 26.39], [-0.99, 2.87, 26.39], [-6.25, -0.55, 24.83], [-0.99, 2.86, 23.24], [-6.24, -0.55, 22.62], [-0.97, 2.98, 21.09], [-4.6, 0.02, 33.35], [-3.29, -1.11, 33.36], [-4.93, -1.68, 31.78], [-3.29, -1.11, 30.2], [-4.93, -1.68, 29.55], [-3.29, -1.11, 27.99], [-4.6, 0.03, 26.39], [-4.93, -1.68, 26.39], [-3.29, -1.11, 24.84], [-4.94, -1.7, 23.25], [-3.29, -1.11, 22.62], [-4.89, -1.6, 21.1], [-2.63, 2.3, 33.35], [-1.32, 1.16, 33.36], [-2.96, 0.6, 31.78], [-1.32, 1.16, 30.2], [-2.96, 0.59, 29.55], [-1.32, 1.16, 27.99], [-2.63, 2.3, 26.39], [-2.96, 0.6, 26.39], [-1.31, 1.16, 24.8], [-2.95, 0.6, 23.25], [-1.3, 1.16, 22.53], [-3.06, 0.58, 21.1], [-6.58, -2.25, 33.35], [-5.26, 4.58, 33.36], [-0.0, 0.03, 31.78], [-5.26, 4.58, 30.2], [-0.0, 0.02, 29.55], [-5.26, 4.58, 27.99], [-6.58, -2.25, 26.39], [-0.0, 0.03, 26.39], [-5.27, 4.58, 24.8], [-0.0, 0.03, 23.16], [-5.27, 4.56, 22.54], [-0.01, 0.03, 20.94], [-3.62, 5.15, 33.35], [-2.3, 4.01, 33.36], [-3.94, 3.44, 31.78], [-2.3, 4.01, 30.2], [-3.95, 3.44, 29.55], [-2.3, 4.01, 27.99], [-3.62, 5.15, 26.39], [-3.95, 3.44, 26.39], [-2.3, 4.01, 24.83], [-3.96, 3.44, 23.24], [-2.3, 4.01, 22.62], [-3.87, 3.37, 21.09], [-1.65, -0.54, 33.35], [-0.33, 6.29, 33.36], [-1.97, 5.72, 31.78], [-0.33, 6.29, 30.2], [-1.98, 5.72, 29.55], [-0.33, 6.29, 27.99], [-1.65, -0.54, 26.39], [-1.98, 5.72, 26.39], [-0.33, 6.3, 24.8], [-1.97, 5.72, 23.24], [-0.33, 6.3, 22.54], [-2.07, 5.68, 21.09]], "relaxed_positions_A": [[-4.6, 2.66, 6.96], [-2.3, 1.33, 7.82], [-4.6, -0.0, 8.71], [-4.6, 2.65, 9.75], [-2.3, 1.33, 10.63], [-4.6, -0.0, 11.56], [-4.6, 2.66, 12.52], [-2.3, 1.33, 13.46], [-4.61, 0.0, 14.35], [-4.6, 2.67, 15.38], [-2.27, 1.35, 16.26], [-4.63, 0.03, 17.05], [-4.83, 2.31, 18.48], [-2.13, 1.78, 18.91], [-0.0, 2.66, 6.96], [-4.6, 5.31, 7.82], [-0.0, 7.97, 8.71], [-0.0, 2.65, 9.75], [-4.6, 5.31, 10.63], [-0.0, 7.97, 11.56], [-6.9, -1.33, 12.52], [-4.6, -2.66, 13.46], [-0.02, 0.01, 14.48], [-6.93, -1.26, 15.41], [-4.68, 5.29, 16.26], [-6.93, -3.96, 17.51], [-6.51, -1.29, 18.48], [-4.36, 4.95, 18.9], [-2.3, 6.64, 6.96], [-6.9, 1.33, 7.82], [-2.3, 3.98, 8.71], [-2.3, 6.64, 9.75], [-6.9, 1.33, 10.63], [-2.3, 3.98, 11.56], [-2.3, 6.64, 12.52], [0.0, 5.31, 13.46], [-2.31, 4.0, 14.41], [-2.36, -1.32, 15.45], [-0.04, 5.39, 16.26], [-2.32, 4.02, 17.17], [-2.55, -0.95, 18.49], [-0.48, 5.3, 18.91], [-5.6, 2.87, 33.39], [-4.29, 1.73, 33.41], [-5.93, 1.17, 31.83], [-4.29, 1.73, 30.24], [-5.93, 1.16, 29.59], [-4.29, 1.74, 28.03], [-5.6, 2.87, 26.44], [-5.93, 1.17, 26.44], [-4.29, 1.74, 24.86], [-5.94, 1.18, 23.25], [-4.28, 1.74, 22.64], [-5.88, 1.12, 21.13], [-0.67, 4.58, 33.39], [-6.26, -0.54, 33.41], [-1.0, 2.87, 31.83], [-6.26, -0.54, 30.24], [-1.0, 2.87, 29.59], [-6.26, -0.54, 28.03], [-0.67, 4.58, 26.44], [-1.0, 2.87, 26.44], [-6.27, -0.54, 24.86], [-1.0, 2.87, 23.23], [-6.26, -0.54, 22.64], [-0.99, 2.97, 21.11], [-4.62, 0.03, 33.39], [-3.3, -1.11, 33.41], [-4.94, -1.68, 31.83], [-3.3, -1.11, 30.24], [-4.94, -1.68, 29.59], [-3.3, -1.11, 28.03], [-4.62, 0.03, 26.44], [-4.94, -1.68, 26.44], [-3.3, -1.11, 24.86], [-4.96, -1.69, 23.25], [-3.3, -1.11, 22.64], [-4.92, -1.61, 21.12], [-2.64, 2.3, 33.39], [-1.33, 1.16, 33.41], [-2.97, 0.6, 31.83], [-1.33, 1.17, 30.24], [-2.97, 0.59, 29.59], [-1.33, 1.17, 28.03], [-2.64, 2.3, 26.44], [-2.97, 0.6, 26.44], [-1.32, 1.16, 24.83], [-2.96, 0.59, 23.25], [-1.32, 1.17, 22.55], [-3.07, 0.57, 21.12], [-6.59, -2.25, 33.39], [-5.27, 4.58, 33.41], [-0.01, 0.03, 31.83], [-5.27, 4.58, 30.24], [-0.02, 0.02, 29.59], [-5.27, 4.58, 28.03], [-6.59, -2.25, 26.44], [-0.01, 0.03, 26.44], [-5.29, 4.58, 24.84], [-0.02, 0.03, 23.15], [-5.28, 4.57, 22.56], [-0.01, 0.03, 20.99], [-3.63, 5.15, 33.39], [-2.32, 4.01, 33.41], [-3.96, 3.44, 31.83], [-2.31, 4.01, 30.24], [-3.96, 3.44, 29.59], [-2.32, 4.01, 28.03], [-3.63, 5.15, 26.44], [-3.96, 3.44, 26.44], [-2.32, 4.01, 24.86], [-3.97, 3.44, 23.24], [-2.32, 4.01, 22.63], [-3.91, 3.39, 21.12], [-1.66, -0.54, 33.39], [-0.34, 6.29, 33.41], [-1.98, 5.72, 31.83], [-0.34, 6.29, 30.24], [-1.99, 5.72, 29.59], [-0.34, 6.29, 28.03], [-1.66, -0.54, 26.44], [-1.99, 5.72, 26.44], [-0.35, 6.3, 24.83], [-1.99, 5.72, 23.24], [-0.35, 6.3, 22.55], [-2.08, 5.69, 21.12]], "largest_force_eV_per_A": 0.05}, "run_times": ["structure search with the learned potential PET-MAD and D3 (126 atoms): 300 s on 16 vCPUs (AMD EPYC).", "r²SCAN+rVV10 relaxation of a slab in our DFT code, 7 runs (42 to 126 atoms): 23 to 277 s each on 16 vCPUs (AMD EPYC).", "r²SCAN+rVV10 single point of a slab in our DFT code, 7 runs (42 to 126 atoms): 65 to 545 s each on 16 vCPUs (AMD EPYC, Intel Xeon)."]}